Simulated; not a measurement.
{"formula": "Ce5AsS4", "space_group": "I4/mmm", "property": "magnetic ground state among collinear orders", "method": {"name": "r²SCAN", "program": "dft", "known_error": "On compounds of Ce, Yb and the actinides in our tests, it told rightly whether a magnet has a net moment or is an antiferromagnet in 29 of 41, and gave moments to 30 of 43 that have no magnetic order. Its competing phases and elements may have used any of our builds. Put on one zero, their energies agreed within 0.13 meV per atom in nine of ten, but about one magnetic run in fifty ended in another state."}, "notes": ["The moments are spins alone, and a site's is that within a sphere whose radius is about 0.4 of its atom's shortest bond.", "A label such as Ce1 counts that element's sites, in the structure's order.", "The polarisation is averaged over about 0.1 eV.", "r²SCAN leaves the 4f electron of trivalent Ce at the Fermi level, which can make an insulator a metal. A partly filled 4f shell has several states in r²SCAN, and a calculation can end in one that is up to 0.1 eV per atom above the lowest.", "r²SCAN can give a metal moments that are too large, or that the real one lacks, and can choose the wrong order.", "The moment on Ce is the spin alone, without the orbital moment, which opposes the spin and is usually larger."], "caution": "Some of these results are doubtful; see the notes after them.", "structure": {"cell": {"a": 4.155, "c": 29.281}, "sites": [["Ce", "2a", 0, 0, 0], ["Ce", "4e", 0, 0, 0.2012], ["Ce", "4e", 0, 0, 0.3982], ["As", "2b", 0, 0, 0.5], ["S", "4e", 0, 0, 0.1013], ["S", "4e", 0, 0, 0.2995]], "relaxed_in": "r²SCAN", "starting_structure": "a calculated one from the Alexandria database"}, "values": {"magnetic_order": "ferrimagnetic", "kind_of_order_is_decided_in_this_method": false, "net_moment_μB_per_formula_unit": 3.61, "magnetisation_T": 0.17, "site_moments_μB": {"Ce1": -0.95, "Ce2": 1.04, "Ce3": 1.04}, "spin_polarisation_at_fermi_level_percent": 22, "list_of_orders": [{"order": "spins opposed in half of the Ce2–Ce2 pairs at 4.11 Å, half of the Ce2–Ce3 pairs at 4.12 Å, half of the Ce1–Ce3 pairs at 4.18 Å, all of the Ce2–Ce3 pairs at 5.77 Å, none of the Ce2–Ce2 pairs at 5.86 Å and none of the Ce1–Ce2 pairs at 5.88 Å", "energy_meV_per_magnetic_atom": -105}, {"order": "spins opposed in half of the Ce2–Ce2 pairs at 4.11 Å, half of the Ce2–Ce3 pairs at 4.12 Å, half of the Ce1–Ce3 pairs at 4.18 Å, none of the Ce2–Ce3 pairs at 5.77 Å, none of the Ce2–Ce2 pairs at 5.86 Å and none of the Ce1–Ce2 pairs at 5.88 Å", "energy_meV_per_magnetic_atom": -105}, {"order": "spins opposed in half of the Ce2–Ce2 pairs at 4.11 Å, half of the Ce2–Ce3 pairs at 4.12 Å, half of the Ce1–Ce3 pairs at 4.18 Å, none of the Ce2–Ce3 pairs at 5.77 Å, none of the Ce2–Ce2 pairs at 5.86 Å and all of the Ce1–Ce2 pairs at 5.88 Å", "energy_meV_per_magnetic_atom": -104}, {"order": "the ground state's order (spins opposed in none of the Ce2–Ce2 pairs at 4.11 Å, none of the Ce2–Ce3 pairs at 4.12 Å, all of the Ce1–Ce3 pairs at 4.18 Å, none of the Ce2–Ce3 pairs at 5.77 Å, none of the Ce2–Ce2 pairs at 5.86 Å and all of the Ce1–Ce2 pairs at 5.88 Å)", "energy_meV_per_magnetic_atom": -104}, {"order": "spins opposed in half of the Ce2–Ce2 pairs at 4.11 Å, half of the Ce2–Ce3 pairs at 4.12 Å, half of the Ce1–Ce3 pairs at 4.18 Å, all of the Ce2–Ce3 pairs at 5.77 Å, all of the Ce2–Ce2 pairs at 5.86 Å and all of the Ce1–Ce2 pairs at 5.88 Å", "energy_meV_per_magnetic_atom": -70}, {"order": "spins opposed in none of the Ce2–Ce2 pairs at 4.11 Å, all of the Ce2–Ce3 pairs at 4.12 Å, all of the Ce1–Ce3 pairs at 4.18 Å, all of the Ce2–Ce3 pairs at 5.77 Å, none of the Ce2–Ce2 pairs at 5.86 Å and none of the Ce1–Ce2 pairs at 5.88 Å", "energy_meV_per_magnetic_atom": 0}]}, "ground_state": {"method": "r²SCAN", "program": "dft", "energy_above_hull_meV_per_atom": 10}, "notes_on_the_results": {"notes": ["By their coarse meshes of k-points, the list's energies can be several meV off.", "The magnetic order is undecided, since the lowest states are too close to rank with confidence. One of them has opposed spins and no net moment, and the values are for another. Spins are parallel out to 4.15 Å, and opposed in all of the Ce1–Ce3 pairs at 4.18 Å and in none of the Ce2–Ce3 pairs at 5.77 Å. The pairs that S bridges at over 140° are Ce–S–Ce at 5.77 Å (180°) and 5.88 Å (179°), all parallel; and Ce–S–Ce at 5.89 Å (180°), all opposed.", "This is the lowest state found from 20 collinear starts. The list's distances and energies, per Ce, are from rougher runs with fewer k-points, on the structure relaxed from parallel spins. With the two compared states relaxed and with the full k-points, this state lies 0.7 meV per Ce below the state that parallel spins led to. The order that is lowest in the list was relaxed too, and ended clearly higher. Some spins of a parallel start turned over by themselves, so there is no relaxed parallel state to compare with. The list leaves out further states, from −101 up."]}}